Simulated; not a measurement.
{"formula": "Mn22NiC6", "space_group": "Fm-3m", "property": "plasma frequency and Fermi velocity", "method": {"name": "r²SCAN", "program": "The DFT code and BoltzTraP2 26.3.1", "known_error": "In our tests on 28 metals, its plasma frequencies missed the measured ones by 13% in the median and were mostly too high, most of all in the magnets Fe and FeSn, at 1.7 and 2.6 times the measured."}, "notes": ["BoltzTraP2 interpolated the bands from 938 irreducible k-points. The sums over the Fermi surface are at 300 K, without spin–orbit coupling, averaged over magnetic domains. The plasma frequency is Drude's, unscreened. All electrons are taken to have one mean free path λ, which isn't calculated. Correlations that make electrons heavier are left out.", "These are the figures of the magnetic order that is given, and can change much with that order.", "The remaining notes are on the crystal's structure and ground state.", "A non-collinear magnetic order, of which none was calculated, may be lower.", "r²SCAN can give a metal moments that are too large, or that the real one lacks, and can choose the wrong order.", "r²SCAN's large moments on Mn made several metals' volumes over 5% too large in our tests."], "caution": "The crystal's structure or ground state is in some doubt; see the notes after the results.", "values": {"plasma_frequency_eV": 0.83, "rms_fermi_velocity_1e5_m_per_s": 0.78, "resistivity_times_mean_free_path_1e-16_ohm_m2": 61.1}, "structure": {"cell": {"a": 10.694}, "sites": [["Mn", "8c", 0.25, 0.25, 0.25], ["Mn", "32f", 0.383, 0.383, 0.383], ["Mn", "48h", 0, 0.1682, 0.1682], ["Ni", "4a", 0, 0, 0], ["C", "24e", 0.2829, 0, 0]], "relaxed_in": "r²SCAN", "starting_structure": "a calculated one from the Alexandria database"}, "ground_state": {"method": "r²SCAN", "program": "dft", "energy_above_hull_meV_per_atom": 76, "magnetic_order": "antiferromagnetic"}, "notes_on_the_results": {"notes": ["On their own k-mesh, these sums have 0.45 states per eV and atom at the Fermi level.", "The remaining notes are on the crystal's structure and ground state.", "In its magnetic order, a distortion strains the crystal by up to 1.0% and shifts atoms by up to 0.08 Å, which is averaged out in the structure that is given."]}, "run_times": {"this_property": ["r²SCAN single point with band energies, 11 runs (29 atoms, 7×7×7 k-mesh, spin-polarised): from 5.9 min (bands at 160 k-points) to 13 min (bands at 182 k-points) on 16 vCPUs (Intel Xeon), summing to 89 min.", "BoltzTraP2, band interpolation and Boltzmann transport, 3 runs (29 atoms, 22 bands): from 5 s (128 irreducible k-points) to 10 s (938 irreducible k-points) on 4 vCPUs (AMD EPYC), summing to 21 s.", "Together these used 24 vCPU-hours."]}}